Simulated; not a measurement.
{"formula": "CsC2N2I3", "space_group": "Pmmn", "property": "orbital make-up of the electronic states", "method": {"name": "r²SCAN+rVV10, with Löwdin's projections of the states", "program": "our DFT code", "known_error": "In our tests on 61 crystals, our DFT code and VASP agreed within 0.05 eV on a centre and 1 point on a share nine times in ten, but another choice of orbitals often changes a share by 10 to 60% of itself, and typically moves a centre by 0.1 eV, or by 0.3 for an early metal's d and 0.7 for a metal's p."}, "notes": ["Our DFT code projects the states on free atoms' orbitals, made orthogonal by Löwdin's method, and our own script averages over energy, so counts and shares are approximate.", "A shell's centre is the mean energy of the middle 80% of its filled states, over all its element's atoms, and its marks are the means around their 10% and 90% points. Its count includes its share of the bonds, so a formally empty shell has one too.", "What a shell has below the lowest energy that is counted, as in the 2s bands of N, O and F, is left out, so its count can be short.", "Energies are from the valence-band top, and states are counted down to −12 eV, or −17 for Cs 5p. A shell may have gaps between its marks, so its centre is a mean and needn't be a level. Weight in a distant band can pull a mark far out, and the centre too.", "The shares of the highest filled and the lowest empty state are means over any states that are degenerate with them. Those within 0.3 eV can differ, since a flatter band nearby can outweigh that state.", "The rest of the states lies in shells that aren't named, such as most elements' outer s, or in no orbital, as between the atoms. Most metals' empty p shells aren't projected on, so their neighbours' counts and shares take in part of that weight.", "The empty d shell of Cs isn't projected on, so the other atoms' shares take in part of that weight.", "These states are calculated without spin–orbit coupling, which would split Cs 5p and I 5p.", "The remaining notes are on the crystal's structure and ground state.", "The gap in r²SCAN+rVV10 is typically 20 to 30% too narrow, by our tests.", "With spin–orbit coupling a gap in r²SCAN+rVV10 is usually too narrow, so it needn't be nearer the real one than the gap without."], "values": {"filled_shells": {"Cs 5p": {"electrons_per_atom": 6.0, "centre_eV": -6.76, "lower_mark_eV": -7.1, "upper_mark_eV": -6.0}, "C 2p": {"electrons_per_atom": 2.3, "centre_eV": -3.75, "lower_mark_eV": -6.1, "upper_mark_eV": -2.8}, "N 2p": {"electrons_per_atom": 3.5, "centre_eV": -3.33, "lower_mark_eV": -4.6, "upper_mark_eV": -1.3}, "I 5p": {"electrons_per_atom": 5.0, "centre_eV": -1.37, "lower_mark_eV": -5.3, "upper_mark_eV": -0.2}}, "shares_within_0.3_eV_of_the_valence_band_top_percent": {"I 5p": 93, "N 2p": 2, "C 2p": 1, "the rest": 4}, "shares_within_0.3_eV_of_the_conduction_band_bottom_percent": {"I 5p": 48, "C 2p": 9, "N 2p": 5, "the rest": 38}, "shares_of_the_highest_filled_state_percent": {"I 5p": 94, "C 2p": 1, "N 2p": 1, "the rest": 4}, "shares_of_the_lowest_empty_state_percent": {"I 5p": 48, "C 2p": 9, "N 2p": 6, "the rest": 37}}, "structure": {"origin_choice": 2, "cell": {"a": 6.672, "b": 16.207, "c": 4.484}, "sites": [["Cs", "2a", 0.25, 0.25, 0.1534], ["C", "4e", 0.25, 0.0389, 0.7205], ["N", "4e", 0.25, 0.1044, 0.6157], ["I", "2b", 0.25, 0.75, 0.2751], ["I", "4e", 0.25, 0.5745, 0.9209]], "relaxed_in": "r²SCAN+rVV10", "starting_structure": "a calculated one from the Materials Project"}, "ground_state": {"method": "r²SCAN+rVV10", "program": "our DFT code", "energy_above_hull_meV_per_atom": 457, "magnetic_order": "none"}, "notes_on_the_results": {"notes": ["The highest energy at which Cs 5p holds most of the states is −6.50 eV, with no empty range between that and the next filled states."]}, "run_times": {"this_property": ["Our DFT code, r²SCAN+rVV10 single point with density of states (16 atoms, 72 k-points, 468-point k-mesh for the density of states): 72 s on 16 vCPUs (Intel Xeon)."]}}